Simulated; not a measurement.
{"formula": "K3InNp2O9", "space_group": "P-3m1", "property": "effective masses", "method": {"name": "r²SCAN without spin–orbit coupling or phonons, as the bare bands' conductivity masses, averaged over each edge's carriers at 300 K", "program": "The DFT code and BoltzTraP2 26.3.1"}, "notes": ["A carrier's mass is the harmonic mean over directions.", "The distance to the next band is the least at one k-point, among the states within 0.1 eV of the edge.", "The moments are held in their order, which a real crystal may have lost at 300 K. Another order, even of nearly the same energy, can halve or double a heavy mass.", "Values are capped at 50 mₑ. A heavier mass is only rough, and the interpolation's noise can make it far too light.", "In reality an actinide's 5f bands are much changed by spin–orbit coupling and by correlation, which are left out, so the figures for any edge that is made of them are only a rough guide.", "The remaining notes are on the crystal's structure and ground state.", "A partly filled 5f shell has several states in r²SCAN, and a calculation can end in one that is up to 0.1 eV per atom above the lowest, with another gap and another ranking of the magnetic orders.", "The ground state's moments on neptunium are the spins alone, without the orbital moments that spin–orbit coupling brings. The real moments on neptunium, and their order, may be quite different, or they may vanish.", "r²SCAN puts the filled 5f levels of neptunium too high and the empty ones too low, so the real gap may be much wider than r²SCAN's, as it was by 1.5 to 2 eV in our tests of three dioxides.", "With spin–orbit coupling a gap in r²SCAN is usually too narrow, so it needn't be nearer the real one than the gap without.", "r²SCAN can choose the wrong magnetic order, or give one to a crystal that really has none."], "caution": "Some of these results are doubtful; see the notes after them.", "structure": {"cell": {"a": 5.934, "c": 7.288}, "sites": [["K", "1a", 0, 0, 0], ["K", "2d", "1/3", "2/3", 0.3402], ["In", "1b", 0, 0, 0.5], ["Np", "2d", "1/3", "2/3", 0.8279], ["O", "3e", 0.5, 0, 0], ["O", "6i", 0.1717, 0.8283, 0.6728]], "relaxed_in": "r²SCAN", "starting_structure": "a calculated one from the Alexandria database"}, "values": {"electron_mass_mₑ": 6.2, "electron_masses_by_direction_mₑ": {"in the ab plane": 5.5, "along c": 8.0}, "electron_density_of_states_mass_mₑ": 15, "effective_density_of_conduction_states_at_300_K_per_cm3": 1.5e+21, "conduction_bottom_at": "A", "distance_to_the_next_conduction_band_of_its_spin_eV": 0.0, "hole_mass_mₑ": "over 50", "hole_masses_by_direction_mₑ": {"in the ab plane": "over 50", "along c": "over 50"}, "hole_density_of_states_mass_mₑ": 44, "effective_density_of_valence_states_at_300_K_per_cm3": 7.3e+21, "valence_top_at": "K", "distance_to_the_next_valence_band_of_its_spin_eV": 0.29}, "ground_state": {"method": "r²SCAN", "program": "dft", "energy_above_hull_meV_per_atom": 17, "magnetic_order": "antiferromagnetic"}, "notes_on_the_results": {"notes": ["Two bands of one spin meet at the conduction bottom, to within 5 meV.", "Holes, whose edge lies at K: 3900 mₑ in the ab plane and 650 along c, with a harmonic mean of 1500. Their density-of-states mass, with all bands and valleys, is 43.9 mₑ. At the edge's own wavevector, the next band of its spin lies 0.46 eV lower. Among the states within 0.1 eV of the edge, that vertical distance falls to about 0.29 eV.", "HSE06 puts the conduction bottom at Γ, so the electrons' masses may differ from these.", "HSE06 puts the valence top at A, so the holes' masses may differ from these."], "on_the_method": {"known_error": "We have no test on magnets or on bands as narrow as its electrons' and holes', whose masses depend strongly on the functional, and whose real carriers often hop as small polarons."}}, "run_times": {"this_property": ["r²SCAN single point with band energies, 5 runs (15 atoms, 240 k-points, spin-polarised): from 67 s (bands at 38 k-points) to 2.6 min (bands at 320 k-points) on 16 vCPUs (Intel Xeon), summing to 8.6 min.", "BoltzTraP2, band interpolation and Boltzmann transport (15 atoms, 16 bands, 323 irreducible k-points): 9 s on 4 vCPUs (Intel Xeon).", "Together these used 2.3 vCPU-hours."]}}